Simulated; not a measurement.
{"formula": "PdGa5", "space_group": "P2_1/m", "property": "electric field gradients and quadrupole couplings", "method": {"name": "r²SCAN", "program": "our DFT code", "known_error": "In our tests on 74 crystals, 83 quadrupole couplings of various elements lay typically 10% from the measured ones, and within 25% four times in five, though small ones can be far off."}, "notes": ["The gradients are for atoms at rest. Vzz is the tensor's principal value of largest size. A coupling is the size of eQVzz/h, for the isotope's tabulated quadrupole moment Q (Stone, IAEA, INDC(NDS)-0833, 2021). A site's number counts its element's sites in the structure's order.", "The gradient at Pd is what is left of large parts that cancel. In our repeats of gradients over 0.3 × 10²¹ V/m² that passed our other checks, our DFT code's and VASP's sizes differed by over a quarter at 3 of 36 sites of Pd and 12 of 55 of Pt."], "caution": "Some of these results are doubtful; see the notes after them.", "structure": {"cell": {"a": 3.992, "b": 12.288, "c": 4.774, "beta": 114.55}, "sites": [["Pd", "2e", 0.135, 0.25, 0.2752], ["Ga", "2e", 0.8437, 0.25, 0.6928], ["Ga", "4f", 0.2775, 0.0665, 0.5565], ["Ga", "4f", 0.4394, 0.6201, 0.8757]], "relaxed_in": "r²SCAN", "starting_structure": "a calculated one from the Alexandria database"}, "values": {"sites": {"Pd": {"Vzz_1e21_V_per_m2": 1.74, "asymmetry": 0.67, "isotope": "105Pd", "quadrupole_coupling_size_MHz": 27.8, "highest_NQR_line_MHz": 7.77}, "Ga1": {"Vzz_1e21_V_per_m2": 10.3, "asymmetry": 0.78, "Vzz_axis": "along b", "isotope": "69Ga", "quadrupole_coupling_size_MHz": 42.5, "highest_NQR_line_MHz": 23.3}, "Ga2": {"Vzz_1e21_V_per_m2": -3.46, "asymmetry": 0.37, "Vzz_axis": "along its bonds to Ga and Pd", "isotope": "69Ga", "quadrupole_coupling_size_MHz": 14.3, "highest_NQR_line_MHz": 7.32}, "Ga3": {"Vzz_1e21_V_per_m2": 4.03, "asymmetry": 0.45, "Vzz_axis": "towards a neighbouring Ga", "isotope": "69Ga", "quadrupole_coupling_size_MHz": 16.7, "highest_NQR_line_MHz": 8.61}}}, "ground_state": {"method": "r²SCAN", "program": "our DFT code", "energy_above_hull_meV_per_atom": 33, "magnetic_order": "none"}, "notes_on_the_results": {"notes": ["By Löwdin's projections, Ga1's p orbital along the axis of Vzz holds 0.43 electrons, and the two across it 0.66 each on average; Ga2's p orbital along the axis of Vzz holds 0.77 electrons, and the two across it 0.67 each on average; Ga3's p orbital along the axis of Vzz holds 0.58 electrons, and the two across it 0.66 each on average. These counts move charge from anions to cations, so they compare only between sites with like neighbours, and to about 0.03 electron. In our tests such counts followed large changes of a gradient, but not always those of about 10%.", "At Pd, a coarser mesh of k-points may change the gradient by up to a quarter, or by 0.04 × 10²¹ V/m² where it is small.", "The remaining notes are on the crystal's structure and ground state.", "The crystal's structure is within 0.1 Å of space group Cmcm.", "Another structure of this formula, a measured one (COD 1522867) in space group I4/mcm, lies 20 meV per atom below the crystal."]}, "run_times": {"this_property": ["Our DFT code, r²SCAN single point with electric field gradients, 2 runs (12 atoms): 11 s (408 k-points) and 26 s (936 k-points) on 16 vCPUs.", "Our DFT code, r²SCAN single point (12 atoms, 408 k-points): 24 s on 16 vCPUs (AMD EPYC).", "Together these used 16 vCPU-minutes."]}}